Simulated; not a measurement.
{"formula": "Nb3VC2P2", "space_group": "P3m1", "property": "electric field gradients and quadrupole couplings", "method": {"name": "r²SCAN", "program": "dft", "known_error": "In our tests on 74 crystals, 83 quadrupole couplings of various elements lay typically 10% from the measured ones, and within 25% four times in five, though small ones can be far off."}, "notes": ["The gradients are for atoms at rest. Vzz is the tensor's principal value of largest size. A coupling is the size of eQVzz/h, for the isotope's tabulated quadrupole moment Q (Stone, IAEA, INDC(NDS)-0833, 2021). A site's number counts its element's sites in the structure's order."], "caution": "Some of these results are doubtful; see the notes after them.", "values": {"sites": {"Nb1": {"Vzz_1e21_V_per_m2": 1.21, "asymmetry": 0.0, "Vzz_axis": "along c", "isotope": "93Nb", "quadrupole_coupling_size_MHz": 9.35, "highest_NQR_line_MHz": 1.56}, "Nb2": {"Vzz_1e21_V_per_m2": 0.79, "asymmetry": 0.0, "Vzz_axis": "along c", "isotope": "93Nb", "quadrupole_coupling_size_MHz": 6.09, "highest_NQR_line_MHz": 1.01}, "Nb3": {"Vzz_1e21_V_per_m2": 0.41, "asymmetry": 0.0, "Vzz_axis": "along c", "isotope": "93Nb", "quadrupole_coupling_size_MHz": 3.19, "highest_NQR_line_MHz": 0.532}, "V": {"Vzz_1e21_V_per_m2": 0.16, "asymmetry": 0.0, "isotope": "51V", "quadrupole_coupling_size_MHz": 0.195, "highest_NQR_line_MHz": 0.042}, "C1": {"Vzz_1e21_V_per_m2": 0.37, "asymmetry": 0.0}, "C2": {"Vzz_1e21_V_per_m2": 0.47, "asymmetry": 0.0}, "P1": {"Vzz_1e21_V_per_m2": -2.03, "asymmetry": 0.0}, "P2": {"Vzz_1e21_V_per_m2": -1.5, "asymmetry": 0.0}}}, "structure": {"cell": {"a": 3.254, "c": 11.351}, "sites": [["Nb", "1a", 0, 0, 0], ["Nb", "1a", 0, 0, 0.3082], ["Nb", "1b", "1/3", "2/3", 0.5149], ["V", "1b", "1/3", "2/3", 0.8088], ["C", "1c", "2/3", "1/3", 0.4113], ["C", "1c", "2/3", "1/3", 0.8952], ["P", "1a", 0, 0, 0.6692], ["P", "1b", "1/3", "2/3", 0.1537]], "relaxed_in": "r²SCAN", "starting_structure": "a calculated one from the Open Quantum Materials Database"}, "ground_state": {"method": "r²SCAN", "program": "dft", "energy_above_hull_meV_per_atom": 51, "magnetic_order": "none"}, "notes_on_the_results": {"notes": ["At Nb3, a coarser mesh of k-points changes the gradient by 6%.", "By Löwdin's projections, Nb1's d orbitals hold 4.19 electrons, and dxy + dx²−y² − (dxz + dyz)/2 − dz² is +0.07, with z along the axis of Vzz; Nb2's d orbitals hold 4.18 electrons, and dxy + dx²−y² − (dxz + dyz)/2 − dz² is +0.04, with z along the axis of Vzz; Nb3's d orbitals hold 4.18 electrons, and dxy + dx²−y² − (dxz + dyz)/2 − dz² is +0.03, with z along the axis of Vzz. These counts move charge from anions to cations, so they compare only between sites with like neighbours, and to about 0.03 electron. A positive imbalance makes Vzz more positive, but uneven p orbitals, which aren't counted, often outweigh it.", "At V, C1, C2, P1 and P2, a coarser mesh of k-points may change the gradient by up to a quarter, or by 0.04 × 10²¹ V/m² where it is small."]}, "run_times": {"this_property": ["r²SCAN single point with electric field gradients, 2 runs (8 atoms): 17 s (2,178 k-points) and 18 s (5,000 k-points) on 16 vCPUs (AMD EPYC).", "r²SCAN single point (8 atoms, 900 k-points): 28 s on 4 vCPUs (Intel Xeon).", "Together these used 11 vCPU-minutes."]}}